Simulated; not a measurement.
{"material": "amorphous Zr₇₃Ta₂₀Fe₇", "nominal_atomic_percent": {"Fe": 7.0, "Ta": 20.0, "Zr": 73.0}, "how_its_cells_were_made": "The learned potential PET-OMat-S 1.0 cooled 6 melts of about 100 atoms (starting temperature 2100 to 2500 K) at 16 to 59 K/ps, with its pressure corrected to DFT's, to 45% of their starting temperature, and then to 300 K in a few ps. VASP, in r²SCAN at one k-point, with collinear spin from a ferromagnetic start, then relaxed each glass's atoms and volume at 0 K. So fast a quench leaves more disorder than a real glass has, and the composition may really crystallise or unmix.", "cell": "Number 5 of 6. One cell's values scatter about the glass's.", "atoms_in_the_cell": {"Fe": 7, "Ta": 20, "Zr": 73}, "structure": {"method": "A learned potential's quench, relaxed in r²SCAN by VASP.", "cubic_cell_side_angstrom": 12.876, "positions_angstrom": {"Fe": [[1.91, 5.13, 2.31], [5.55, 10.43, 10.48], [10.1, 12.53, 1.45], [0.64, 2.17, 7.49], [10.88, 8.42, 5.26], [6.75, 0.06, 6.42], [8.69, 3.23, 4.36]], "Ta": [[8.71, 11.43, 6.85], [1.5, 3.95, 5.06], [11.06, 0.48, 7.43], [5.01, 5.38, 8.28], [2.75, 3.75, 7.93], [4.26, 12.33, 6.49], [7.06, 11.46, 4.58], [10.13, 9.0, 8.07], [9.8, 11.76, 9.31], [3.42, 11.14, 9.01], [7.22, 7.01, 8.07], [10.32, 8.07, 2.78], [2.4, 3.58, 0.37], [0.05, 7.03, 1.93], [2.17, 1.22, 12.03], [2.01, 12.03, 4.43], [1.34, 12.41, 7.21], [3.74, 9.37, 11.87], [8.11, 4.56, 12.13], [2.85, 1.69, 5.79]], "Zr": [[7.64, 0.08, 2.13], [0.5, 8.46, 11.98], [9.17, 1.85, 0.15], [2.26, 9.13, 1.56], [7.81, 12.01, 11.71], [4.09, 3.67, 3.0], [10.02, 10.84, 3.64], [7.43, 3.34, 2.06], [7.27, 8.94, 3.11], [7.74, 4.19, 9.28], [12.78, 8.19, 7.01], [6.43, 5.78, 3.54], [4.6, 0.09, 3.53], [4.29, 9.95, 3.96], [6.42, 12.55, 8.91], [4.54, 12.43, 11.57], [9.46, 0.62, 4.85], [10.3, 4.75, 1.39], [11.01, 3.46, 5.58], [10.14, 6.1, 7.28], [12.76, 0.7, 9.77], [10.83, 4.41, 11.12], [11.99, 9.87, 1.13], [1.42, 11.34, 11.42], [9.46, 5.79, 4.15], [12.08, 7.01, 9.73], [2.51, 5.94, 10.01], [0.2, 4.99, 7.64], [0.1, 5.26, 12.62], [1.91, 8.74, 9.45], [5.56, 10.75, 1.13], [5.81, 6.24, 10.93], [3.03, 1.06, 9.08], [2.82, 6.56, 0.1], [12.58, 10.49, 9.03], [4.82, 1.65, 0.85], [5.89, 10.08, 6.9], [12.58, 12.41, 2.35], [12.76, 3.85, 2.74], [5.42, 2.41, 7.71], [6.44, 2.0, 4.75], [9.0, 10.2, 0.91], [6.66, 2.01, 11.2], [4.68, 8.3, 9.03], [12.53, 6.24, 4.71], [8.99, 6.88, 10.31], [7.49, 4.65, 6.27], [10.59, 7.29, 12.82], [2.59, 6.68, 6.88], [10.4, 9.57, 10.99], [2.56, 9.75, 6.44], [7.86, 6.63, 1.19], [8.42, 1.78, 7.37], [0.37, 9.32, 3.93], [4.14, 3.41, 10.69], [5.39, 7.42, 5.7], [2.74, 12.0, 1.31], [4.99, 7.76, 1.62], [10.49, 1.97, 2.69], [12.4, 2.11, 0.1], [4.29, 4.57, 5.6], [7.65, 9.65, 9.29], [5.33, 4.74, 0.5], [10.91, 3.23, 8.46], [12.79, 1.13, 5.02], [8.4, 8.41, 5.74], [2.76, 6.98, 3.82], [9.62, 1.59, 10.29], [11.24, 12.2, 12.03], [11.86, 11.02, 6.05], [6.87, 8.78, 12.1], [0.97, 3.34, 10.32], [1.94, 1.65, 2.67]]}}, "density": {"method": "The volume that VASP's r²SCAN gave after the learned potential's quench.", "known_error": "Against 31 measured amorphous metals it was 3% high on average, and its root-mean-square error in a change was 9%.", "g_per_cm3": 8.3}}